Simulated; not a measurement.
{"formula": "LiSrLaF6", "space_group": "P3", "property": "relaxed structure and formation energy", "method": {"name": "r²SCAN", "program": "dft", "known_error": "On oxides and halides in our tests, it missed measured formation enthalpies by 0.07 eV per atom and volumes by 1% on average. Its competing phases and elements may have used any of our builds. Put on one zero, their energies agreed within 0.13 meV per atom in nine of ten, but about one magnetic run in fifty ended in another state."}, "notes": ["The hull is built from a list of measured and predicted phases of these elements, in the same method. Most of those were relaxed by a learned potential and then loosely by DFT, which in a few left the potential's cell as it was.", "A label such as F1 counts that element's sites, in the structure's order.", "Our list of phases has no other structure of this formula, so none was compared.", "The gap of a halide in r²SCAN is typically 25 to 35% too narrow, by our tests."], "caution": "Some of these results are doubtful; see the notes after them.", "values": {"formation_energy_eV_per_atom": -4.077, "energy_above_hull_meV_per_atom": 45, "cohesive_energy_eV_per_atom": 5.47, "band_gap_eV": 7.29, "gap_is_direct": false, "least_direct_gap_eV": 7.38, "density_g_per_cm3": 4.89, "volume_Å3_per_atom": 13.11, "magnetic_order": "none", "dimensions_of_bonding": 3, "is_polar": true, "nearest_neighbours_Å": {"Li–F": 2.13, "La–F": 2.39, "Sr–F": 2.44}, "neighbours": {"Li": "6 F (3 at 2.13 and 3 at 2.19 Å) [LiF₆ octahedron, angles 76 to 103°]", "Sr": "9 F (3 at 2.44 and 6 at 2.57 Å)", "La": "9 F (3 at 2.39, 3 at 2.51 and 3 at 2.52 Å)", "F1": "1 Li at 2.13 Å, 1 La at 2.39 Å and 2 Sr at 2.57 Å", "F2": "1 Li at 2.19 Å, 1 Sr at 2.44 Å and 2 La at 2.51 and 2.52 Å"}, "shortest_distances_of_other_pairs_Å": {"Li–La": 3.55, "Li–Sr": 3.55, "Sr–La": 3.89, "Li–Li": 3.93, "Sr–Sr": 3.93, "La–La": 3.93}, "lowest_mixture_of_other_formulas": [{"formula": "LaF3", "space_group": "P-3c1", "share_of_atoms": 0.444, "formation_energy_eV_per_atom": -4.508, "structure_is_from": "the Materials Project"}, {"formula": "SrF2", "space_group": "Fm-3m", "share_of_atoms": 0.333, "formation_energy_eV_per_atom": -4.24, "structure_is_from": "the Materials Project"}, {"formula": "LiF", "space_group": "Fm-3m", "share_of_atoms": 0.222, "formation_energy_eV_per_atom": -3.171, "structure_is_from": "the Materials Project"}], "energy_above_that_mixture_meV_per_atom": 45}, "structure": {"cell": {"a": 5.885, "c": 3.933}, "sites": [["Li", "1a", 0, 0, 0], ["Sr", "1b", "1/3", "2/3", 0.263], ["La", "1c", "2/3", "1/3", 0.742], ["F", "3d", 0.0855, 0.7245, 0.7642], ["F", "3d", 0.3748, 0.1009, 0.2405]], "relaxed_in": "r²SCAN", "before_relaxation": {"source": "a calculated one, made by putting other elements into a structure from the Materials Project or the Crystallography Open Database and relaxing it with the learned potential PET-OMat", "space_group": "P3", "cell": {"a": 6.117, "c": 3.888}, "sites": [["Li", "1a", 0, 0, 0], ["Sr", "1b", "1/3", "2/3", 0.3659], ["La", "1c", "2/3", "1/3", 0.8478], ["F", "3d", 0.0749, 0.722, 0.8654], ["F", "3d", 0.3945, 0.0936, 0.3475]]}}, "notes_on_the_results": {"notes": ["DFT reaches this structure both by itself and after a learned potential has taken the relaxation's first steps. No distortion of lower symmetry was looked for, except any that an order of spins or orbitals brings, so the crystal may be unstable against one.", "The crystal's relaxation moved far from the starting structure.", "Through its 6 F, Li shares edges with 3 Sr and 3 La, and corners with 3 Sr and 3 La. Through its 9 F, Sr shares faces with 2 Sr, edges with 3 Li and 6 La, and corners with 3 Li. Through its 9 F, La shares faces with 2 La, edges with 3 Li and 6 Sr, and corners with 3 Li.", "The formation energy is relative to bcc Li, fcc Sr (ferromagnetic in r²SCAN, unlike the real metal; the moments lower that metal by about 8 meV per Sr atom), double hcp La and F₂ molecules.", "No moments survive from a start with parallel spins.", "The band gap is indirect, from Γ to A. The least direct gap lies at Γ."]}, "run_times": {"relaxation_and_ground_state": ["r²SCAN single point, 3 runs (9 atoms): from 8 s (96 k-points, spin-polarised) to 13 s (384 k-points) on 4 vCPUs (Intel Xeon), summing to 29 s.", "r²SCAN relaxation, 2 runs (9 atoms, 6 steps): 14 s (96 k-points) and 17 s (48 k-points) on 4 vCPUs (Intel Xeon).", "r²SCAN single point with band energies, 2 runs (9 atoms, 96 k-points): 17 s (bands at 29 k-points) and 31 s (bands at 121 k-points) on 4 vCPUs (Intel Xeon).", "Together these used 7.2 vCPU-minutes."]}}